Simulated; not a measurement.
{"formula": "HfTiFeCo", "space_group": "F-43m", "property": "magnetocrystalline anisotropy and orbital moments", "method": {"name": "r²SCAN with spin–orbit coupling, by second variation with a local stand-in for r²SCAN's exchange–correlation kernel in the spins' response", "program": "dft", "known_error": "We haven't tested its orbital moments against measurements."}, "notes": ["Orbital moments are means over a site's atoms, within atomic spheres, in second variation, and positive where parallel to the atom's spin.", "The finest k-mesh has 729 points, with 45 empty bands and a smearing of 0.1 eV.", "The remaining notes are on the crystal's structure and ground state.", "r²SCAN puts the magnetic metals Cr, Fe and Co too low in energy beside many of their compounds, so one that has been made can seem unstable, most of all where that element is among its competing phases.", "r²SCAN can give a metal moments that are too large, or that the real one lacks, and can choose the wrong order."], "values": {"anisotropy_constant_MJ_per_m3": null, "spin_magnetisation_T": 0.21, "orbital_moments_μB": {"spins along a": {"Hf": -0.01, "Ti": -0.034, "Fe": 0.017, "Co": 0.053}}}, "structure": {"cell": {"a": 6.148}, "sites": [["Hf", "4a", 0, 0, 0], ["Ti", "4b", 0.5, 0.5, 0.5], ["Fe", "4c", 0.25, 0.25, 0.25], ["Co", "4d", 0.75, 0.75, 0.75]], "relaxed_in": "r²SCAN", "starting_structure": "a calculated one from the Alexandria database"}, "ground_state": {"method": "r²SCAN", "program": "dft", "energy_above_hull_meV_per_atom": 48, "magnetic_order": "ferrimagnetic"}, "notes_on_the_results": {"notes": ["Spin–orbit coupling is added to the collinear state by second variation. In r²SCAN the spin moments within atomic spheres are Hf −0.26, Ti −0.62, Fe 1.39, Co 1.29 μB.", "The crystal and its order are cubic, so to second order in the coupling no direction is favoured. The fourth-order constant that is left isn't calculated. In a metal it is usually some hundredths of a MJ/m³, but can be much more where an atom has a large orbital moment."]}, "run_times": {"this_property": ["r²SCAN single point with force-theorem magnetic anisotropy (4 atoms, 9×9×9 k-mesh, spin-polarised): 47 s on 4 vCPUs (Intel Xeon)."]}}